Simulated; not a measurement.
{"formula": "UNb3O10", "space_group": "Fddd", "property": "refractive index and optical absorption", "method": {"name": "r²SCAN+U by independent particles, moved to HSE06's gap, without excitons, local fields, phonons or spin–orbit coupling", "program": "dft", "known_error": "We have no test on magnets, and in our tests on 54 other crystals with direct gaps over 1.2 eV, it missed the refractive index measured below the gap by 3% on average."}, "notes": ["Spin–orbit coupling, which is left out, splits a partly filled f shell, and may change the gap and this spectrum markedly.", "The onsets share the error of HSE06's gap. We have no test on such magnets, and in our tests on four magnetic dioxides of actinides HSE06 missed the measured gap by 0.3 eV on average.", "Coordinates of k are in the reciprocal axes of the conventional cell.", "The remaining notes are on the crystal's structure and ground state.", "The ground state's moments on uranium are the spins alone, without the orbital moments that spin–orbit coupling brings. The real moments on uranium, and their order, may be quite different, or they may vanish.", "In our tests on UO₂, CeO₂ and CeF₃, the gap in r²SCAN+U was about 1 to 3 eV too narrow (against the measured gaps in Chen and Kaltsoyannis, J. Phys. Chem. C 126, 11426, 2022; Lukens et al., Chemical Science, 2023; and Itoh et al., Journal of Luminescence, 2009).", "With spin–orbit coupling a gap in r²SCAN+U is usually too narrow, so it needn't be nearer the real one than the gap without.", "r²SCAN+U can choose the wrong magnetic order, or give one to a crystal that really has none."], "caution": "The crystal's structure or ground state is in some doubt; see the notes after the results.", "values": {"refractive_index_at_long_wavelengths": 2.22, "electronic_permittivity": 4.94, "refractive_index_at_589_nm": 2.31, "refractive_index_at_589_nm_by_polarisation": {"along a": 2.29, "along b": 2.28, "along c": 2.36}, "birefringence_at_long_wavelengths": 0.075, "birefringence_at_589_nm": 0.07, "abbe_number": null, "onset_of_direct_absorption_at_1_per_μm_eV": 3.88, "onset_above_band_gap_eV": 1.62, "onset_of_direct_absorption_at_10_per_μm_eV": 4.52, "direct_absorption_at_589_nm_per_μm": 0, "efficiency_of_an_ideal_solar_cell_0.5_μm_thick_by_direct_absorption_percent": 5.9}, "structure": {"origin_choice": 2, "cell": {"a": 7.449, "b": 12.857, "c": 15.871}, "sites": [["U", "8a", 0.125, 0.125, 0.125], ["Nb", "8b", 0.125, 0.125, 0.625], ["Nb", "16g", 0.125, 0.125, 0.3849], ["O", "16f", 0.125, 0.3271, 0.125], ["O", "16g", 0.125, 0.125, 0.0071], ["O", "16g", 0.125, 0.125, 0.5004], ["O", "32h", 0.0712, 0.2735, 0.8779]], "relaxed_in": "r²SCAN+U (U = 1 eV on uranium)", "starting_structure": "a measured one from the Crystallography Open Database"}, "ground_state": {"method": "r²SCAN+U", "program": "dft", "energy_above_hull_meV_per_atom": 3, "magnetic_order": "ferromagnetic", "kind_of_order_is_decided_in_this_method": false}, "notes_on_the_results": {"notes": ["Every transition is moved up by 0.93 eV, which makes the least direct gap 2.27 eV, as in HSE06. That is also its band gap.", "The transition across r²SCAN+U's least direct gap, at a point near k = (0, 0, 0.4), is weak: its Kane energy 2|p|²/m is 0.03 eV, as a mean over polarisations (0.10 along a, 0.00 along b and 0.00 along c). That is summed over the 2 transitions within about 0.03 eV of the lowest. The first transition at that point whose mean Kane energy is 1 eV or more lies 2.51 eV higher.", "Direct absorption that is under 1 per μm, but can still matter in a thick piece, begins at the least direct gap of 2.27 eV.", "Some polarisation reaches 1 per μm at 2.33 eV, and each has done so by 3.83 eV. But they don't all reach it at once until 4.03 eV. By axis, it is first reached at 2.33 eV along a, 2.66 eV along b and 3.82 eV along c.", "Up to 9 eV, the mean ε₂, smoothed, has a peak of 8.2 at 5.8 eV.", "The mean index rises by 0.0617 from 656 to 486 nm, for an Abbe number of 21.3, which doesn't count, since the crystal absorbs at or near those wavelengths.", "Sunlight (AM1.5G) offers 9.5 mA/cm² above the band gap of 2.26 eV, of which a film 500 nm thick on a mirror, with no reflection at its front, absorbs 3.3. With only the radiative loss of a perfect absorber with that gap, a film's efficiency would be 5.9%.", "In a magnet one shift for all transitions is crude, and those within an ion's own shell, which colour many such crystals, are missing. With uranium, spin–orbit coupling could lower the edge by anything from almost nothing to about 1.2 eV, depending on which states form it. If p, d or f levels of uranium form a band edge, spin–orbit coupling mixes them, which can brighten a weak or forbidden transition, though not one that parity forbids, and can shrink the spread between polarisations. r²SCAN+U misplaces the f levels of uranium, so the transitions from or to them are unreliable.", "The remaining notes are on the crystal's structure and ground state.", "The magnetic order is undecided, since the lowest states are too close to rank with confidence."]}, "run_times": {"this_property": ["HSE06 single point with band energies, 2 runs (28 atoms, 3×3×3 k-mesh, bands at 6 k-points, spin-polarised): 7.1 to 7.2 min each on 16 vCPUs (AMD EPYC).", "PBEsol+U single point, 2 runs (28 atoms, 2×2×2 k-mesh, spin-polarised): 16 to 19 s each on 4 vCPUs (AMD EPYC).", "PBEsol+U search for the lowest filling of the orbitals (28 atoms, 2×2×2 k-mesh, spin-polarised, light settings): 2.4 min on 4 vCPUs (AMD EPYC).", "r²SCAN+U single point with independent-particle optics, 2 runs (28 atoms, 5×5×5 k-mesh, spin-polarised): 58 s (1 k-point for the optics, 90 empty bands) and 18 min (137 empty bands) on 16 vCPUs (AMD EPYC).", "Together these used 9.1 vCPU-hours."]}}